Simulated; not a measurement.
{"formula": "BaZnBi2", "space_group": "I4/mmm", "property": "orbital make-up of the electronic states", "method": {"name": "r²SCAN+rVV10, with Löwdin's projections of the states", "program": "our DFT code", "known_error": "In our tests on 61 crystals, our DFT code and VASP agreed within 0.05 eV on a centre and 1 point on a share nine times in ten, but another choice of orbitals often changes a share by 10 to 60% of itself, and typically moves a centre by 0.1 eV, or by 0.3 for an early metal's d and 0.7 for a metal's p."}, "notes": ["Our DFT code projects the states on free atoms' orbitals, made orthogonal by Löwdin's method, and our own script averages over energy, so counts and shares are approximate.", "A shell's centre is the mean energy of the middle 80% of its filled states, over all its element's atoms, and its marks are the means around their 10% and 90% points. Its count includes its share of the bonds, so a formally empty shell has one too.", "In our tests against measurement (in arXiv:1505.05245 and arXiv:2007.11150), r²SCAN put the d states of Zn and Cd 1.6 to 3.2 eV too high.", "Energies are from the Fermi level, and states are counted down to −17 eV. A shell may have gaps between its marks, so its centre is a mean and needn't be a level. Weight in a distant band can pull a mark far out, and the centre too.", "Densities of states are of both spins, and are converged to about 5%, except beside narrow peaks and in dips. Those at the Fermi level are averaged over about 0.1 eV, so beside a steep edge they take in its tail.", "The rest of the states lies in shells that aren't named, such as most elements' outer s, or in no orbital, as between the atoms. Most metals' empty p shells aren't projected on, so their neighbours' counts and shares take in part of that weight.", "The empty d shell of Ba is projected on for the shares, and not for the counts.", "The d shell of Ba is wide enough to take in part of the neighbours' states, so its weight at the Fermi level can be too high.", "These states are calculated without spin–orbit coupling, which would split Ba 5p and Bi 6p."], "structure": {"cell": {"a": 4.607, "c": 23.813}, "sites": [["Ba", "4e", 0, 0, 0.1196], ["Zn", "4d", 0, 0.5, 0.25], ["Bi", "4c", 0, 0.5, 0], ["Bi", "4e", 0, 0, 0.3197]], "relaxed_in": "r²SCAN+rVV10", "starting_structure": "a calculated one from the Materials Project"}, "values": {"filled_shells": {"Ba 5p": {"electrons_per_atom": 6.0, "centre_eV": -13.79, "lower_mark_eV": -14.0, "upper_mark_eV": -13.2}, "Zn 3d": {"electrons_per_atom": 10.0, "centre_eV": -7.59, "lower_mark_eV": -7.7, "upper_mark_eV": -7.5}, "Bi 6s": {"electrons_per_atom": 1.9, "centre_eV": -10.68, "lower_mark_eV": -11.9, "upper_mark_eV": -7.4}, "Bi 6p": {"electrons_per_atom": 4.2, "centre_eV": -2.15, "lower_mark_eV": -5.4, "upper_mark_eV": -0.6}}, "states_at_the_fermi_level_per_eV_per_atom": 0.14, "mean_states_per_eV_per_atom_in_ranges_from_the_fermi_level": {"−1.5 to 0 eV": 0.59, "−0.3 to 0 eV": 0.28, "0 to 0.3 eV": 0.081, "0 to 1.5 eV": 0.2}, "shares_at_the_fermi_level_percent": {"Bi 6p": 59, "Ba 5d": 32, "Bi 6s": 2, "the rest": 7}, "states_at_the_fermi_level_per_eV_per_atom_of_its_element": {"Ba 5d": 0.18, "Zn 3d": 0.001, "Bi 6s": 0.005, "Bi 6p": 0.17}}, "ground_state": {"method": "r²SCAN+rVV10", "program": "our DFT code", "energy_above_hull_meV_per_atom": 1, "magnetic_order": "none"}, "notes_on_the_results": {"notes": ["Within 1.5 eV of the Fermi level the density of states, per eV and atom and averaged over about 0.1 eV, is highest (0.87) at −1.20 eV. It stays above half of that from −2.83 to −0.38 eV. Within 1.5 eV of the Fermi level it is lowest (0.066) at +0.10 eV."]}, "run_times": {"this_property": ["Our DFT code, r²SCAN+rVV10 single point with density of states, 2 runs (8 atoms, 8×8×8 k-mesh, 15×15×15 k-mesh for the density of states): 37 to 52 s each on 16 vCPUs.", "Of these, the runs added for the analysis of the shells used 9.9 vCPU-minutes.", "Of these, the runs added for the analysis of the Fermi level used 14 vCPU-minutes."]}}